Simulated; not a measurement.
{"formula": "Ca2MgSi2O7", "space_group": "P-42_1m", "property": "relaxed structure and ground state", "method": {"name": "HSEsol", "program": "dft", "in_general": "The crystal is relaxed with density functional theory in a plane-wave PAW code, using HSEsol, a hybrid of PBEsol with a quarter of exact exchange at short range, with spin. DFT starts from a learned potential's guess (PET-MAD or PET-OMat) where that lies near the starting structure, and from the starting structure too where the guess goes far. A few collinear magnetic orders are tried wherever a moment survives, and the relaxation keeps the starting symmetry unless such an order lowers it. All this is at 0 K, for perfectly ordered crystals, without zero-point energy, spin–orbit coupling, a Hubbard U or long-range dispersion forces. Here r²SCAN relaxes each crystal first and searches its magnetic orders. HSEsol then relaxes it again on a coarser k-mesh, and its energy is corrected to the usual mesh by the change that r²SCAN shows between the two. In HSE06, where we tested it, that leaves an error of about 2 meV per atom in an insulator, and up to 20 in a metal. Where both functionals give a crystal no moments and a gap of over 0.15 eV, and r²SCAN shows that the coarser mesh displaces its structure, that is corrected in the same way.", "caveats": ["HSEsol keeps HSE06's screening length, which HSE06's authors chose partly by its agreement with 13 solids' measured band gaps, and this crystal may have been among them."]}, "structure": {"cell": {"a": 7.775, "c": 4.952}, "sites": [["Ca", "4e", 0.1683, 0.6683, 0.4959], ["Mg", "2a", 0, 0, 0], ["Si", "4e", 0.359, 0.859, 0.0691], ["O", "2c", 0, 0.5, 0.8131], ["O", "4e", 0.3582, 0.8582, 0.7473], ["O", "8f", 0.0821, 0.1845, 0.7804]], "relaxed_in": "HSEsol", "starting_structure": "a calculated one from the Materials Project", "before_relaxation": {"space_group": "P-42_1m", "cell": {"a": 7.908, "c": 5.053}, "sites": [["Ca", "4e", 0.1699, 0.6699, 0.4973], ["Mg", "2a", 0, 0, 0], ["Si", "4e", 0.3591, 0.8591, 0.0693], ["O", "2c", 0, 0.5, 0.8135], ["O", "4e", 0.3573, 0.8573, 0.7495], ["O", "8f", 0.082, 0.1848, 0.7809]]}}, "values": {"volume_Å3_per_atom": 12.47, "density_g_per_cm3": 3.02, "formation_energy_eV_per_atom": -3.149, "band_gap_eV": 6.24, "least_direct_gap_eV": 6.73, "magnetic_order": "none"}, "notes_on_the_results": {"notes": ["Relaxed Ca₂MgSi₂O₇: space group P-42_1m, 24 atoms in the primitive cell, 12.47 Å³ per atom, 3.02 g/cm³", "Neighbours: Ca has 8 O at 2.38 to 2.70 Å. Mg has 4 O at 1.91 Å [MgO₄ tetrahedron]. Si has 4 O (1 at 1.59, 2 at 1.61 and 1 at 1.66 Å) [SiO₄ tetrahedron, angles 102 to 117°]. O1 has 2 Si at 1.66 Å (139° apart) and 2 Ca at 2.43 Å. O2 has 1 Si at 1.59 Å and 3 Ca (1 at 2.43 and 2 at 2.70 Å). O3 has 1 Si at 1.61 Å, 1 Mg at 1.91 Å and 2 Ca at 2.38 and 2.66 Å. The shortest Ca–Si distance is 2.98 Å, Mg–Si 3.02 Å, Si–Si 3.10 Å, Ca–Ca 3.70 Å and Ca–Mg 3.79 Å.", "Formation energy: −3.149 eV per atom, from fcc Ca (space group Fm-3m), hcp Mg (space group P6_3/mmc), Si (space group Fd-3m) and O₂ molecules.", "Magnetism: no moments.", "r²SCAN had relaxed the crystal to 12.70 Å³ per atom.", "Band gap (HSEsol): 6.24 eV, indirect, from Z to Γ. The least direct gap is 6.73 eV, at Γ. On this structure r²SCAN's gap is 5.31 eV, and its least direct gap is 5.79 eV."]}, "run_times": {"this_calculation": ["The learned potential PET-MAD, first guess at the structure, which DFT may not use (24 atoms): 12 s on 4 vCPUs (Intel Xeon).", "r²SCAN single point, 4 runs (24 atoms): from 7 s (12 k-points) to 37 s (45 k-points, spin-polarised) on 4 vCPUs, summing to 96 s.", "r²SCAN relaxation (24 atoms, 45 k-points, 5 steps): 13 s on 16 vCPUs (AMD EPYC).", "HSEsol relaxation (24 atoms, 12 k-points, 5 steps): 2.3 min on 16 vCPUs (Intel Xeon).", "r²SCAN single point with band energies (24 atoms, 45 k-points, bands at 43 k-points): 16 s on 16 vCPUs (Intel Xeon).", "r²SCAN single point with band energies (24 atoms, 45 k-points, bands at 13 k-points): 22 s on 4 vCPUs (Intel Xeon).", "HSEsol single point (24 atoms, 16 k-points): 23 s on 16 vCPUs (AMD EPYC).", "Together these used 59 vCPU-minutes."]}}